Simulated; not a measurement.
{"formula": "YbAg2Si2", "space_group": "I4/mmm", "property": "orbital make-up of the electronic states", "method": {"name": "r²SCAN, with Löwdin's projections of the states", "program": "our DFT code", "known_error": "In our tests on 61 crystals, our DFT code and VASP agreed within 0.05 eV on a centre and 1 point on a share nine times in ten, but another choice of orbitals often changes a share by 10 to 60% of itself, and typically moves a centre by 0.1 eV, or by 0.3 for an early metal's d and 0.7 for a metal's p."}, "notes": ["Our DFT code projects the states on free atoms' orbitals, made orthogonal by Löwdin's method, and our own script averages over energy, so counts and shares are approximate.", "A shell's centre is the mean energy of the middle 80% of its filled states, over all its element's atoms, and its marks are the means around their 10% and 90% points. Its count includes its share of the bonds, so a formally empty shell has one too.", "Energies are from the Fermi level, and states are counted down to −12 eV, or −17 for Yb 5d and Si 3p. A shell may have gaps between its marks, so its centre is a mean and needn't be a level. Weight in a distant band can pull a mark far out, and the centre too.", "Densities of states are of both spins, and are converged to about 5%, except beside narrow peaks and in dips. Those at the Fermi level are averaged over about 0.1 eV, so beside a steep edge they take in its tail.", "The rest of the states lies in shells that aren't named, such as most elements' outer s, or in no orbital, as between the atoms. Most metals' empty p shells aren't projected on, so their neighbours' counts and shares take in part of that weight.", "The d shell of Yb is wide enough to take in part of the neighbours' states, so its weight in the filled states and at the Fermi level can be too high.", "These states are calculated without spin–orbit coupling, which would split Yb 4f.", "The remaining notes are on the crystal's structure and ground state.", "r²SCAN binds trivalent Yb too weakly, by about 0.6 eV for each Yb atom beyond its usual error, and divalent YbCl₂ by 0.4, in our tests against measurement. It also puts Yb's filled 4f levels too high, which narrows the gap of a compound of divalent Yb or closes it."], "caution": "The crystal's structure or ground state is in some doubt; see the notes after the results.", "values": {"filled_shells": {"Yb 5d": {"electrons_per_atom": 2.0, "centre_eV": -3.82, "lower_mark_eV": -9.5, "upper_mark_eV": -0.6}, "Yb 4f": {"electrons_per_atom": 13.7, "centre_eV": -0.32, "lower_mark_eV": -0.4, "upper_mark_eV": -0.2}, "Ag 4d": {"electrons_per_atom": 9.7, "centre_eV": -5.6, "lower_mark_eV": -6.7, "upper_mark_eV": -4.1}, "Si 3p": {"electrons_per_atom": 3.2, "centre_eV": -3.35, "lower_mark_eV": -7.0, "upper_mark_eV": -0.8}}, "states_at_the_fermi_level_per_eV_per_atom": 0.45, "mean_states_per_eV_per_atom_in_ranges_from_the_fermi_level": {"−1.5 to 0 eV": 2.21, "−0.3 to 0 eV": 3.71, "0 to 0.3 eV": 0.35, "0 to 1.5 eV": 0.22}, "shares_at_the_fermi_level_percent": {"Yb 4f": 48, "Si 3p": 25, "Yb 5d": 13, "Ag 4d": 5, "the rest": 8}, "states_at_the_fermi_level_per_eV_per_atom_of_its_element": {"Yb 5d": 0.3, "Yb 4f": 1.09, "Ag 4d": 0.062, "Si 3p": 0.29}}, "structure": {"cell": {"a": 4.168, "c": 10.658}, "sites": [["Yb", "2a", 0, 0, 0], ["Ag", "4d", 0, 0.5, 0.25], ["Si", "4e", 0, 0, 0.3935]], "relaxed_in": "r²SCAN", "starting_structure": "a calculated one from the Materials Project"}, "ground_state": {"method": "r²SCAN", "program": "our DFT code", "energy_above_hull_meV_per_atom": 0, "magnetic_order": "none"}, "notes_on_the_results": {"notes": ["Within 1.5 eV of the Fermi level the density of states, per eV and atom and averaged over about 0.1 eV, is highest (12.05) at −0.30 eV. It stays above half of that from −0.42 to −0.23 eV. Within 1.5 eV of the Fermi level it is lowest (0.17) at +1.05 eV.", "The remaining notes are on the crystal's structure and ground state.", "Spin–orbit coupling takes the ground state's density of states at the Fermi level from 0.45 to 0.91 per eV per atom. So large a change may come from a sharp peak, and is then unreliable."]}, "run_times": {"this_property": ["Our DFT code, r²SCAN single point with density of states (5 atoms, 9×9×9 k-mesh, 17×17×17 k-mesh for the density of states): 38 s on 4 vCPUs (AMD EPYC)."]}}